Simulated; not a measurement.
{"formula": "Th2FeB10", "space_group": "Pbam", "property": "surface energy and work function", "of": {"face": "(1 0 0)", "terminations": ["half a plane of B, with B at 0.12 Å and ThB2 at 0.45 Å beneath it as cut", "half a plane of B, with B at 0.50 Å and Fe at 0.72 Å beneath it as cut"]}, "method": {"name": "r²SCAN on a slab", "program": "dft", "known_error": "In our r²SCAN tests, work functions were 0.2 eV too low on average and up to 0.7 (37 faces of 16 crystals), and five elements' mean surface energies within 21% of measurement; compounds' are untested."}, "notes": ["The slab has no spin, so any moment that Fe would take up at the face is left out.", "The surface stress is rough: in our test on one face of a metal, it went from 0.8 to 1.9 N/m with the mesh and the thickness.", "The cut leaves half of one plane on each side, and a face that ends in a whole plane can have very different values.", "The cut breaks 42.6 Th–B (2.86 to 3.08 Å), 12.8 B–B (1.68 to 1.77 Å), 7.5 Fe–B (2.12 to 2.14 Å), 4.3 Th–Fe (3.03 Å) and 4.3 Th–Th (3.77 to 3.89 Å) bonds per nm², for the two new faces together.", "The slab's two sides differ, so its energy and stress are their means, and any pair of numbers is in the order of the terminations.", "The slab is bare and stoichiometric. A learned potential (PET-OMat) chose its cut and starting positions, from which r²SCAN relaxed it, with its middle held. A reconstruction may have been missed, and no other thickness was tried.", "The values leave out spin–orbit coupling."], "caution": "Some of these results are doubtful; see the notes after them.", "values": {"mean_surface_energy_J_per_m2": 2.75, "work_function_eV": [3.74, 4.76], "mean_tensile_surface_stress_averaged_over_directions_N_per_m": 1.7, "outer_atoms_move_out_from_slab_middle_A": [{"B": -0.05}, {"B": -0.78}]}, "structure": {"cell": {"a": 5.625, "b": 11.232, "c": 4.18}, "sites": [["Th", "4g", 0.2108, 0.3695, 0], ["Fe", "2b", 0, 0, 0.5], ["B", "4h", 0.0391, 0.1873, 0.5], ["B", "4h", 0.1274, 0.5399, 0.5], ["B", "4h", 0.1485, 0.6969, 0.5], ["B", "8i", 0.2045, 0.1135, 0.2009]], "relaxed_in": "r²SCAN", "starting_structure": "a measured one from the Crystallography Open Database", "slab": {"atoms": 104, "thickness_A": 11.2, "surface_cell": {"a": 8.36, "b": 11.23, "gamma": 90.0}}}, "ground_state": {"method": "r²SCAN", "program": "dft", "energy_above_hull_meV_per_atom": 0, "magnetic_order": "none"}, "notes_on_the_results": {"notes": ["Relaxing forms new B–B bonds of 1.74 Å in place of severed ones.", "It moves B atoms by up to 1.2 Å, so the values are of a face that has rearranged, and may no longer end as it was cut.", "Another cut of this face gives 2.71 J/m², as the mean of its two sides."]}, "run_times": {"this_property": ["The learned potential PET-OMat, first guess at the structure, which DFT may not use (26 atoms): 11 s on 4 vCPUs (AMD EPYC).", "The learned potential PET-OMat, screening and relaxations of candidate slabs, 4 runs: from 54 s (at most 112 atoms, 1 face) to 4.8 min (at most 112 atoms, 12 faces) on 16 vCPUs, summing to 11 min.", "r²SCAN relaxation in a fixed cell, 4 runs (cell with vacuum): from 35 s (26 atoms, 63 k-points, 6 steps) to 5.7 min (104 atoms, 20 k-points, 7 steps) on 16 vCPUs (Intel Xeon), summing to 11 min.", "r²SCAN single point, 8 runs: from 21 s (26 atoms, 780 k-points) to 6.4 min (104 atoms, 35 k-points, cell with vacuum) on 16 vCPUs, summing to 13 min.", "Together these used 9.5 vCPU-hours.", "These runs were for 4 cuts of its faces together."]}}